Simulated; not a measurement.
{"formula": "Y2IrAuC", "space_group": "P4/mmm", "property": "band gap", "method": {"name": "HSE06, without phonons or spin–orbit coupling", "program": "our DFT code", "known_error": "In our tests HSE06 closed several narrow gaps, of up to 0.3 eV, and an optical one of 0.75 eV. A zero can also be false where the real crystal has a lower symmetry."}, "structure": {"cell": {"a": 5.007, "c": 3.836}, "sites": [["Y", "2e", 0, 0.5, 0.5], ["Ir", "1a", 0, 0, 0], ["Au", "1c", 0.5, 0.5, 0], ["C", "1b", 0, 0, 0.5]], "relaxed_in": "r²SCAN", "starting_structure": "a calculated one from the Open Quantum Materials Database"}, "values": {"band_gap_eV": 0.0, "band_gap_with_spin_orbit_eV": null}, "ground_state": {"method": "r²SCAN", "program": "our DFT code", "energy_above_hull_meV_per_atom": 0, "band_gap_eV": 0.0, "band_gap_with_spin_orbit_eV": 0.0, "magnetic_order": "none"}, "repeats": [{"of": "relaxation and ground state", "report": ["Where the record gives no value, any figure that this repeat has for it isn't a value either.", "VASP relaxed Y₂IrAuC again in r²SCAN, from our DFT code's structure but with its own starting spins, with VASP's own PAW files and energies of the elements. Our DFT code's values are in brackets.", "It has space group P4/mmm, with a = 5.008 Å (5.007 Å), c = 3.837 Å (3.836 Å).", "Formation energy: −0.808 eV per atom (−0.807).", "Volume: 19.25 Å³ per atom (19.23).", "Gap in HSE06: 0.00 eV (0.00).", "Gap in r²SCAN: 0.00 eV (0.00)."], "run_times": {"this_calculation": ["The learned potential PET-OMat, finite-difference Hessian to precondition DFT's relaxation (5 atoms): 9 s on 4 vCPUs (AMD EPYC).", "Our DFT code, HSE06 single point with band energies (5 atoms, 36 k-points, bands at 2 k-points): 10 s on 16 vCPUs (AMD EPYC)."]}}], "notes_on_the_results": {"notes": ["HSE06 with spin–orbit coupling wasn't run, since so plain a metal would have no gap with it either."]}, "run_times": {"this_property": ["Our DFT code, HSE06 single point with band energies (5 atoms, 224 k-points, bands at 4 k-points): 59 s on 16 vCPUs (AMD EPYC)."]}}